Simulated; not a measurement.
{"formula": "Ta3TeI7", "space_group": "P3m1", "property": "orbital make-up of the electronic states", "method": {"name": "r²SCAN+rVV10, with Löwdin's projections of the states", "program": "our DFT code", "known_error": "In our tests on 61 crystals, our DFT code and VASP agreed within 0.05 eV on a centre and 1 point on a share nine times in ten, but another choice of orbitals often changes a share by 10 to 60% of itself, and typically moves a centre by 0.1 eV, or by 0.3 for an early metal's d and 0.7 for a metal's p."}, "notes": ["Our DFT code projects the states on free atoms' orbitals, made orthogonal by Löwdin's method, and our own script averages over energy, so counts and shares are approximate.", "A shell's centre is the mean energy of the middle 80% of its filled states, over all its element's atoms, and its marks are the means around their 10% and 90% points. Its count includes its share of the bonds, so a formally empty shell has one too.", "Energies are from the valence-band top, and states are counted down to −17 eV. A shell may have gaps between its marks, so its centre is a mean and needn't be a level. Weight in a distant band can pull a mark far out, and the centre too.", "The shares of the highest filled and the lowest empty state are means over any states that are degenerate with them. Those within 0.3 eV can differ, since a flatter band nearby can outweigh that state.", "The rest of the states lies in shells that aren't named, such as most elements' outer s, or in no orbital, as between the atoms. Most metals' empty p shells aren't projected on, so their neighbours' counts and shares take in part of that weight.", "These states are calculated without spin–orbit coupling, which would split I 5p, Ta 5d and Te 5p."], "caution": "The crystal's structure or ground state is in some doubt; see the notes after the results.", "values": {"filled_shells": {"Ta 5d": {"electrons_per_atom": 4.0, "centre_eV": -2.23, "lower_mark_eV": null, "upper_mark_eV": -0.1}, "Te 5s": {"electrons_per_atom": 1.8, "centre_eV": -11.01, "lower_mark_eV": -11.2, "upper_mark_eV": -6.7}, "Te 5p": {"electrons_per_atom": 4.1, "centre_eV": -2.68, "lower_mark_eV": -4.9, "upper_mark_eV": -1.0}, "I 5p": {"electrons_per_atom": 5.1, "centre_eV": -3.23, "lower_mark_eV": -5.2, "upper_mark_eV": -1.4}}, "shares_within_0.3_eV_of_the_valence_band_top_percent": {"Ta 5d": 78, "I 5p": 13, "Te 5p": 5, "the rest": 3}, "shares_within_0.3_eV_of_the_conduction_band_bottom_percent": {"Ta 5d": 69, "I 5p": 25, "Te 5p": 1, "the rest": 4}, "shares_of_the_highest_filled_state_percent": {"Ta 5d": 71, "I 5p": 21, "Te 5p": 4, "the rest": 4}, "shares_of_the_lowest_empty_state_percent": {"Ta 5d": 74, "I 5p": 20, "Te 5p": 1, "the rest": 6}}, "structure": {"cell": {"a": 7.625, "c": 6.998}, "sites": [["Ta", "3d", 0.1303, 0.8697, 0], ["Te", "1a", 0, 0, 0.2989], ["I", "1b", "1/3", "2/3", 0.7901], ["I", "3d", 0.5013, 0.4987, 0.2183], ["I", "3d", 0.8308, 0.1692, 0.7366]], "relaxed_in": "r²SCAN+rVV10", "starting_structure": "a calculated one from the Alexandria database"}, "ground_state": {"method": "r²SCAN+rVV10", "program": "our DFT code", "energy_above_hull_meV_per_atom": 0, "magnetic_order": "none"}, "notes_on_the_results": {"notes": ["Part of Ta 5d lies far down, among the s bands, which pull its lower mark down to −6.8 eV, so that isn't given as a value.", "The remaining notes are on the crystal's structure and ground state.", "At its size, the gap in r²SCAN+rVV10 is typically 20 to 40% too narrow, by our tests, and can be under half the real one."]}, "run_times": {"this_property": ["Our DFT code, r²SCAN+rVV10 single point with density of states (11 atoms, 5×5×5 k-mesh, 648-point k-mesh for the density of states): 2.0 min on 16 vCPUs (Intel Xeon)."]}}